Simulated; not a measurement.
{"formula": "Mg9Ge5", "space_group": "R-3", "property": "refractive index and optical absorption", "method": {"name": "r²SCAN by independent particles, moved to HSE06's gap, without excitons, local fields, phonons or spin–orbit coupling", "program": "dft", "known_error": "In our tests on 54 crystals with direct gaps over 1.2 eV, it missed the refractive index measured below the gap by 3% on average, while Abbe numbers were about a quarter too high, and absorption near the edge was often only half the measured."}, "notes": ["Coordinates of k are in the reciprocal axes of the conventional cell."], "caution": "The crystal's structure or ground state is in some doubt; see the notes after the results.", "structure": {"cell": {"a": 12.447, "c": 12.516}, "sites": [["Mg", "18f", 0.0755, 0.224, 0.252], ["Mg", "18f", 0.0731, 0.2357, 0.5815], ["Mg", "18f", 0.0762, 0.2349, 0.9161], ["Ge", "6c", 0, 0, 0.1429], ["Ge", "6c", 0, 0, 0.3608], ["Ge", "18f", 0.0012, 0.3373, 0.7498]], "relaxed_in": "r²SCAN", "starting_structure": "a guess, made by putting other elements into another crystal's structure, and relaxing or resizing it with learned potentials"}, "values": {"refractive_index_at_long_wavelengths": 5.03, "electronic_permittivity": 25.3, "refractive_index_at_589_nm": 5.52, "refractive_index_at_589_nm_by_polarisation": {"across c": 5.59, "along c": 5.43}, "birefringence_at_long_wavelengths": 0.522, "birefringence_at_589_nm": 0.161, "abbe_number": null, "onset_of_direct_absorption_at_1_per_μm_eV": 0.9, "onset_above_band_gap_eV": 0.54, "onset_of_direct_absorption_at_10_per_μm_eV": 1.18, "direct_absorption_at_589_nm_per_μm": 69, "efficiency_of_an_ideal_solar_cell_0.5_μm_thick_by_direct_absorption_percent": 5.8}, "ground_state": {"method": "r²SCAN", "program": "dft", "energy_above_hull_meV_per_atom": 68, "magnetic_order": "none"}, "notes_on_the_results": {"notes": ["Every transition is moved up by 0.06 eV, which makes the least direct gap 0.70 eV, as in HSE06. The band gap in HSE06 is 0.36 eV, and without phonons nothing is absorbed between the two.", "The transition across r²SCAN's least direct gap, at the zone-boundary point k = (0.5, 0.5, 0), is weak: its Kane energy 2|p|²/m is 0.55 eV, as a mean over polarisations (0.82 across c and 0.00 along c). The first transition at that point whose mean Kane energy is 1 eV or more lies 0.71 eV higher.", "Some polarisation reaches 1 per μm at 0.84 eV, and at 1.01 eV all of them do, a spread of 0.18 eV. By axis, it is first reached at 0.84 eV across c and 1.01 eV along c.", "Up to 8 eV, the mean ε₂, smoothed by 0.1 eV, has a peak of 39 at 2.4 eV.", "Light of 589 nm lies above the direct gap, so the index there is the real part of a complex one, which we haven't tested and which can change fast with the wavelength. The mean index doesn't rise from 656 nm to 486, where it is 5.87 and 4.55, so it has no Abbe number.", "Sunlight (AM1.5G) offers 67.5 mA/cm² above the band gap of 0.36 eV, of which a film 500 nm thick on a mirror, with no reflection at its front, absorbs 53.8 by direct transitions. With only the radiative loss of a perfect absorber with that gap, a film's efficiency would be 5.8%.", "The onsets share the error of HSE06's gap. In our tests on 27 semiconductors to which it gave under 1 eV, HSE06 missed the measured gap by 0.2 eV on average.", "The remaining notes are on the crystal's structure and ground state.", "In r²SCAN, a gap as narrow as this crystal's is often half the real one, or less."]}, "run_times": {"this_property": ["HSE06 single point with band energies (28 atoms, 54 k-points, bands at 3 k-points): 72 s on 32 vCPUs (AMD EPYC).", "r²SCAN single point with independent-particle optics (28 atoms, 81 k-points, 268 bands, k·p interpolation between the k-points): 59 s on 16 vCPUs (AMD EPYC).", "r²SCAN single point with independent-particle optics (28 atoms, 81 k-points, 1 k-point for the optics, 39 empty bands): 14 s on 16 vCPUs (AMD EPYC).", "Together these used 58 vCPU-minutes."]}}